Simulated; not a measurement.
{"formula": "PbIn2PuO8", "space_group": "Cmmm", "property": "effective masses", "method": {"name": "r²SCAN without spin–orbit coupling or phonons, as the bare bands' conductivity masses, averaged over each edge's carriers at 300 K", "program": "The DFT code and BoltzTraP2 26.3.1"}, "notes": ["A carrier's mass is the harmonic mean over directions.", "The distance to the next band is the least at one k-point, among the states within 0.1 eV of the edge.", "The masses are averaged over magnetic domains.", "The moments are held in their order, which a real crystal may have lost at 300 K. Another order, even of nearly the same energy, can halve or double a heavy mass.", "In reality an actinide's 5f bands are much changed by spin–orbit coupling and by correlation, which are left out, so the figures for any edge that is made of them are only a rough guide.", "The remaining notes are on the crystal's structure and ground state.", "A partly filled 5f shell has several states in r²SCAN, and a calculation can end in one that is up to 0.1 eV per atom above the lowest, with another gap and another ranking of the magnetic orders.", "r²SCAN puts the filled 5f levels of plutonium too high and the empty ones too low, so the real gap may be much wider than r²SCAN's, as it was by 1.5 to 2 eV in our tests of three dioxides.", "r²SCAN can choose the wrong magnetic order, or give one to a crystal that really has none."], "caution": "Some of these results are doubtful; see the notes after them.", "values": {"electron_mass_mₑ": 0.96, "electron_masses_by_direction_mₑ": {"along a": 0.7, "along c": 1.1, "along b": 1.2}, "electron_density_of_states_mass_mₑ": 0.98, "effective_density_of_conduction_states_at_300_K_per_cm3": 2.4e+19, "distance_to_the_next_conduction_band_of_its_spin_eV": 0.32, "hole_mass_mₑ": 8.9, "hole_masses_by_direction_mₑ": {"along a": 5.2, "along b": 9.8, "along c": 25}, "hole_density_of_states_mass_mₑ": 10, "effective_density_of_valence_states_at_300_K_per_cm3": 8.4e+20, "distance_to_the_next_valence_band_of_its_spin_eV": 0.58}, "structure": {"cell": {"a": 6.817, "b": 7.044, "c": 6.765}, "sites": [["Pb", "2a", 0, 0, 0], ["In", "4l", 0, 0.5, 0.2486], ["Pu", "2d", 0, 0, 0.5], ["O", "4g", 0.305, 0, 0], ["O", "4h", 0.3002, 0, 0.5], ["O", "8n", 0, 0.192, 0.2658]], "relaxed_in": "r²SCAN", "starting_structure": "a calculated one from the Alexandria database"}, "ground_state": {"method": "r²SCAN", "program": "dft", "energy_above_hull_meV_per_atom": 70, "magnetic_order": "antiferromagnetic"}, "notes_on_the_results": {"notes": ["The gap of these bands, 0.48 eV, is well under HSE06's, 1.90, so their edges may be other states than the real ones, or have other shapes.", "The magnetic cell is twice as large as the crystal's primitive cell. That folds the bands, so the next band can be the same one, brought from another wavevector.", "The remaining notes are on the crystal's structure and ground state.", "The ground state's moments on plutonium are the spins alone, without the orbital moments that spin–orbit coupling brings. The real moments on plutonium, and their order, may be quite different, or they may vanish."], "on_the_method": {"known_error": "We have no test on magnets or on bands as narrow as its holes', whose masses depend strongly on the functional, and whose real carriers often hop as small polarons."}}, "run_times": {"this_property": ["r²SCAN single point with band energies, 5 runs (24 atoms, 288 k-points, spin-polarised): from 74 s (bands at 57 k-points) to 3.1 min (bands at 320 k-points) on 16 vCPUs (Intel Xeon), summing to 11 min.", "BoltzTraP2, band interpolation and Boltzmann transport (24 atoms, 6 bands, 484 irreducible k-points): 6 s on 4 vCPUs (AMD EPYC).", "Together these used 2.9 vCPU-hours."]}}